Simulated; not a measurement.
{"formula": "RhIr2B2", "space_group": "P2_1/m", "property": "optical response and colour of a metal", "method": {"name": "r²SCAN", "program": "dft", "known_error": "In our tests on 21 metals, its reflectance near 633 nm missed the measured one by 4 percentage points in the median, but by 19 to 28 in copper, TiN and AuAl₂, and in an earlier test by 38 in VN."}, "notes": ["The spectrum is that of independent particles, without local fields or spin–orbit coupling. The free electrons' damping isn't calculated, but taken as 0.1 eV. The transitions between bands are smeared by 0.1 eV, and their lifetimes, which would smooth peaks and dips, are left out.", "A reflectance is a flat surface's at normal incidence, and the colour is that of its mirror reflection in daylight. They and ε are means over polarisations. The film is free-standing and has that mean ε, and the sunlight is AM1.5G. The sphere is far smaller than the wavelength, and a value for a range is a mean over photon energy.", "The lowest plasmon is taken as the first energy at which ε₁ rises through zero with an ε₂ under 2, or under 5 if that zero is sharp."], "structure": {"cell": {"a": 4.114, "b": 3.535, "c": 7.96, "beta": 99.6}, "sites": [["Rh", "2e", 0.2303, 0.25, 0.4629], ["Ir", "2e", 0.5386, 0.25, 0.7954], ["Ir", "2e", 0.9389, 0.25, 0.1423], ["B", "2e", 0.4003, 0.25, 0.0473], ["B", "2e", 0.9971, 0.25, 0.6795]], "relaxed_in": "r²SCAN", "starting_structure": "a calculated one from the Alexandria database"}, "values": {"unscreened_plasma_energy_of_free_electrons_eV": 4.64, "least_unscreened_plasma_energy_over_polarisations_eV": 4.31, "polarisation_of_plasmon_and_onset": "in the direction in which the crystal conducts best", "lowest_plasmon_eV": null, "interband_onset_eV": null, "reflectance_percent": {"450 nm": 49, "550 nm": 49, "633 nm": 53, "650 nm": 53}, "permittivity_at_633_nm": {"ε1": 1.3, "ε2": 20}, "interband_ε2": {"0.5 eV": 63, "0.75 eV": 53, "1 eV": 37, "1.25 eV": 27, "1.5 eV": 24, "2 eV": 19, "3 eV": 15, "5 eV": 10}, "colour_CIELAB": {"L*": 76, "a*": 2, "b*": 1, "C*": 2}, "sunlight_absorbed_by_an_opaque_piece_percent": 42, "daylight_through_a_10_nm_film_percent": 25, "width_of_hyperbolic_range_eV": 0.0, "absorption_of_a_small_sphere_in_water_um2_per_um3": {"400 to 700 nm": 14, "700 to 1350 nm": 5.4}, "mean_interband_ε2_from_800_to_2500_nm": 39}, "ground_state": {"method": "r²SCAN", "program": "dft", "energy_above_hull_meV_per_atom": 91, "magnetic_order": "none"}, "notes_on_the_results": {"notes": ["The free electrons' plasma energy is 4.64 eV (5.2 at 42° from a, 4.4 at 32° from c and 4.3 along b). The plasmon is given for light polarised in the direction in which the crystal conducts best. That polarisation's ε₁ first rises through zero at 2.16 eV, but with an ε₂ of 18 that is too damped to count as a plasmon. That polarisation has no plasmon up to 24 eV.", "For light polarised in the direction in which the crystal conducts best, the ε₂ of the transitions between bands is already over 1 at 0.3 eV, the lowest energy that is looked at, so no onset is given.", "At 633 nm, by axis, ε is −0.61 + 21i at 35° from c, 0.55 + 18i at 25° from a and 3.8 + 20i along b. Depending on the polarisation, the reflectance runs from 51 to 55%, a contrast of 4 points.", "The absorption of a small sphere of it in water has no strong, clear peak between 0.5 and 5 eV, but rises to 40 μm² per μm³ by 5 eV. The sphere's plasmon needs ε₁ near −3.5 and a small ε₂.", "From 5.55 eV to 6.73 eV, ε₁ is negative for one polarisation and positive for another, and that is the widest of several such stretches. But to count as hyperbolic it has to be larger in size than ε₂ in both, and no such range is 0.05 eV wide. Within that stretch it comes nearest at 6.34 eV, where ε is −0.75 + 8.9i perpendicular to the ab plane and 0.95 + 11i along a."]}, "run_times": {"this_property": ["r²SCAN single point with independent-particle optics (10 atoms, 528 k-points, 264-point k-mesh for the optics, 128 bands, k·p interpolation between the k-points): 1.7 min on 4 vCPUs (AMD EPYC)."]}}